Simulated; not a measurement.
{"formula": "FrCrVF6", "space_group": "Imma", "property": "Bader charges", "method": {"name": "r²SCAN+U (U = 1 eV on Cr and 1 eV on V), with Bader's analysis of the density", "program": "our DFT code", "known_error": "In our tests on over 100 crystals, our DFT code's and VASP's mean charges of an element differed by 0.01 e in the median, and by about 0.3 e at most, in perchlorates, where our DFT code's match a calculation with all the electrons."}, "notes": ["Sites are numbered by element in the order of the structure's list, and are given only where an element's atoms differ by 0.05 e or more.", "A Bader charge is not an oxidation state: in a salt it's usually smaller, and in an alloy it also counts how the atoms share the space.", "Our own script averages the atoms' charges, and gives any maximum of the density on a bond between two like atoms of a non-metal or metalloid to those atoms.", "Electrons between the atoms, as in an electride, count as an atom's unless the density has a maximum there.", "The values leave out spin–orbit coupling.", "The remaining notes are on the crystal's structure and ground state.", "Nearly all the compounds of Fr from which the hull is built are copies of like elements' compounds, so a missing competing phase is likelier than usual.", "r²SCAN+U can choose the wrong magnetic order, or give one to a crystal that really has none."], "caution": "The crystal's structure or ground state is in some doubt; see the notes after the results.", "values": {"mean_charges_e": {"Fr": 0.96, "Cr": 2.03, "V": 1.69, "F": -0.78}, "charges_of_unlike_sites_e": {"F1": -0.75, "F2": -0.83, "F3": -0.78}, "mean_basin_volumes_Å3": {"Fr": 40.8, "Cr": 7.6, "V": 10.0, "F": 14.3}}, "structure": {"cell": {"a": 7.39, "b": 7.471, "c": 10.437}, "sites": [["Fr", "4e", 0, 0.25, 0.6233], ["Cr", "4c", 0.25, 0.25, 0.25], ["V", "4a", 0, 0, 0], ["F", "4e", 0, 0.25, 0.3066], ["F", "4e", 0, 0.25, 0.9196], ["F", "16j", 0.2052, 0.0664, 0.1258]], "relaxed_in": "r²SCAN+U (U = 1 eV on Cr and 1 eV on V)", "starting_structure": "a guess, made by putting other elements into a known structure and scaling its cell"}, "ground_state": {"method": "r²SCAN+U", "program": "our DFT code", "energy_above_hull_meV_per_atom": 0, "magnetic_order": "ferromagnetic"}, "notes_on_the_results": {"notes": ["The remaining notes are on the crystal's structure and ground state.", "The lowest calculated mixture of competing phases rests on the fitted energy of Cr, with which that metal's compounds are usually off by 0.1 eV for each of its atoms, and seldom by over 0.3. Alloys and other metal-rich compounds of Cr are left out in r²SCAN+U, and one of them might lower the mixture.", "The gap depends on the magnetic order: on the k-points of the final runs in r²SCAN+U, an order with opposed spins at +4.6 meV per Cr or V atom has a gap of about 0.4 eV, where the given order has none.", "The crystal comes out as a metal with its U, which suits insulators: a U favours moments, and an order of charges or orbitals that would open a gap can be missed."]}, "run_times": {"this_property": ["Our DFT code, r²SCAN+U single point with Bader charges (18 atoms, 384 k-points, spin-polarised): 37 s on 16 vCPUs (AMD EPYC)."]}}